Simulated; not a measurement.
{"formula": "EuS", "space_group": "Fm-3m", "property": "the elastic constants, and the bulk, shear and Young's moduli, in a hybrid", "method": {"name": "small strains in a hybrid, starting from the crystal as relaxed in r²SCAN0", "program": "dft", "run_in": "r²SCAN0", "as_run": ["The DFT code strained the relaxed crystal in r²SCAN0. Its stresses aren't corrected for its coarse k-mesh, since r²SCAN may not hold this insulator's state."], "in_general": "The crystal is strained slightly along each independent direction, in the hybrid that relaxed it and its own magnetic order. Each cell's atoms are relaxed on a coarse k-mesh, and r²SCAN's change of stress on a fine one corrects for that, except in a magnetic or correlated insulator, or where a strain nearly closes r²SCAN's gap. The moduli are Hill's means at 0 K. The DFT code relaxes the crystal and each strained cell's atoms, and gives the stresses. Our own scripts combine them and fit the constants."}, "caution": "Some of these results are doubtful; see the notes after them.", "structure": {"cell": {"a": 5.977}, "sites": [["Eu", "4a", 0, 0, 0], ["S", "4b", 0.5, 0.5, 0.5]], "relaxed_in": "r²SCAN0", "starting_structure": "a measured one from the Crystallography Open Database"}, "values": {"bulk_modulus_in_GPa": 54, "shear_modulus_in_GPa": 38, "Young's_modulus_in_GPa": 92}, "notes_on_the_results": {"notes": ["The DFT code strained the relaxed crystal in r²SCAN0. Its stresses aren't corrected for its coarse k-mesh, since r²SCAN may not hold this insulator's state.", "Elastic constants in GPa (atoms relaxed under strains of about 1%): C₁₁ = 130, C₁₂ = 16.1, C₄₄ = 28.8.", "A polycrystal, by Hill's mean: bulk modulus 53.9 GPa, shear modulus 38.0 GPa, Young's modulus 92.2 GPa, Poisson's ratio 0.21."]}, "run_times": {"this_calculation": ["r²SCAN0 relaxation in a fixed cell for the elastic constants, 3 runs (2 atoms, 9×9×9 k-mesh, spin-polarised, 1 step): 91 s to 4.0 min each on 16 vCPUs, summing to 8.8 min."]}}